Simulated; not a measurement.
{"series": "A molecule breaks one of a surface atom's bonds (the etchant: HBr; the proton's relay: none; the atom's end groups: H; the atom's bonds to the solid: 3; the kind of bond: an end group's)", "what_changes": "the surface and its site", "about": "These values are gathered from the members' own records, and the series may have further members that aren't given here. A pair of members is compared in the methods that have both. The methods disagree on it if two put it in opposite orders, each by more than any stated margin, and it's otherwise too close to tell if one is within that margin. Signs are counted likewise. A percentage is null where the mean size is within the margin. Agreement between methods doesn't show that they're right.", "quantities": [{"quantity": "the barrier from the lowest earlier minimum on the surface to the saddle, in eV", "methods_and_checks": ["Plane-wave PAW DFT on slabs in the DFT code, with no zero-point terms. A learned potential proposed the structures, r²SCAN+rVV10 converged them, and any other method is a single point on those. Where 17 saddles from the same search were set against experiments, mostly for small molecules on silicon and metals, r²SCAN+rVV10's energy from the gas was off by 0.38 eV on average (70% of their mean size), and too low in 16. Against seven measured activation energies of eliminations from silanes, halodisilanes and germanes in the gas, r²SCAN+rVV10 with zero-point terms was off by 0.18 eV on average (8%), and missed our mark on the changes between like reactions (0.28 eV off, or about 100% of their mean size). On those molecules ωB97M-V (7%) and CCSD(T) (5%) met our marks. The highest step of one atom's removal didn't predict the measured activation energies of eight whole etches of Si and SiO₂, and missed our mark. Three of those, all by halogens or their atoms, had a stage for which no path to a stable product was found, and the other five were off by 0.8 eV on average (about 80%). RPBE has no dispersion term, so can put a state that dispersion binds, as it does a large adsorbed molecule, far too high. The methods' agreement is therefore also counted without it. A value “on a cluster” is a hybrid's on the slab, corrected to the named method on a cluster that is cut from it, and so isn't independent of that hybrid's."], "members": [{"member": "Si(100)-(2×1), with one H on each dimer atom; site 1; (*Si)₂(*SiH)SiH; bond to H", "note": "Its own record lists a doubt.", "r²SCAN+rVV10": 1.11, "CCSD(T) on a cluster": 1.36, "HSE06-D3(BJ)": 1.14, "rev-vdW-DF2": 1.06, "RPBE": 1.3, "ωB97M-V": 1.27}, {"member": "Si(111), with one H on each top Si atom; site 1; (*Si)₃SiH; bond to H", "r²SCAN+rVV10": 1.19, "CCSD(T) on a cluster": 1.48, "HSE06-D3(BJ)": 1.24, "rev-vdW-DF2": 1.14, "RPBE": 1.41, "ωB97M-V": 1.4}], "agreement": {"margin": 0.03, "all methods but CCSD(T) on a cluster and RPBE": {"on_each_member's_sign": {"agree": 2, "disagree": 0}, "on_each_pair's_order": {"agree": 1, "disagree": 0}}, "all methods": {"on_each_member's_sign": {"agree": 2, "disagree": 0}, "on_each_pair's_order": {"agree": 1, "disagree": 0}}, "HSE06-D3(BJ) against r²SCAN+rVV10": {"on_each_member's_sign": {"agree": 2, "disagree": 0}, "on_each_pair's_order": {"agree": 1, "disagree": 0}, "mean_difference": 0.04, "mean_absolute_difference_as_percent_of_the_mean_size": 3.5, "mean_absolute_difference_in_changes_between_members_as_percent_of_their_mean_size": 25.0}, "rev-vdW-DF2 against r²SCAN+rVV10": {"on_each_member's_sign": {"agree": 2, "disagree": 0}, "on_each_pair's_order": {"agree": 1, "disagree": 0}, "mean_difference": -0.05, "mean_absolute_difference_as_percent_of_the_mean_size": 4.3, "mean_absolute_difference_in_changes_between_members_as_percent_of_their_mean_size": 0.0}, "ωB97M-V against r²SCAN+rVV10": {"on_each_member's_sign": {"agree": 2, "disagree": 0}, "on_each_pair's_order": {"agree": 1, "disagree": 0}, "mean_difference": 0.185, "mean_absolute_difference_as_percent_of_the_mean_size": 16.1, "mean_absolute_difference_in_changes_between_members_as_percent_of_their_mean_size": 62.5}, "CCSD(T) on a cluster against r²SCAN+rVV10": {"on_each_member's_sign": {"agree": 2, "disagree": 0}, "on_each_pair's_order": {"agree": 1, "disagree": 0}, "mean_difference": 0.27, "mean_absolute_difference_as_percent_of_the_mean_size": 23.5, "mean_absolute_difference_in_changes_between_members_as_percent_of_their_mean_size": 50.0}, "RPBE against r²SCAN+rVV10": {"on_each_member's_sign": {"agree": 2, "disagree": 0}, "on_each_pair's_order": {"agree": 1, "disagree": 0}, "mean_difference": 0.205, "mean_absolute_difference_as_percent_of_the_mean_size": 17.8, "mean_absolute_difference_in_changes_between_members_as_percent_of_their_mean_size": 37.5}}}, {"quantity": "the largest rise on the whole way from the reactants to the products, any desorption included, in eV", "methods_and_checks": ["Plane-wave PAW DFT on slabs in the DFT code, with no zero-point terms. A learned potential proposed the structures, r²SCAN+rVV10 converged them, and any other method is a single point on those. Where 17 saddles from the same search were set against experiments, mostly for small molecules on silicon and metals, r²SCAN+rVV10's energy from the gas was off by 0.38 eV on average (70% of their mean size), and too low in 16. Against seven measured activation energies of eliminations from silanes, halodisilanes and germanes in the gas, r²SCAN+rVV10 with zero-point terms was off by 0.18 eV on average (8%), and missed our mark on the changes between like reactions (0.28 eV off, or about 100% of their mean size). On those molecules ωB97M-V (7%) and CCSD(T) (5%) met our marks. The highest step of one atom's removal didn't predict the measured activation energies of eight whole etches of Si and SiO₂, and missed our mark. Three of those, all by halogens or their atoms, had a stage for which no path to a stable product was found, and the other five were off by 0.8 eV on average (about 80%). RPBE has no dispersion term, so can put a state that dispersion binds, as it does a large adsorbed molecule, far too high. The methods' agreement is therefore also counted without it. A value “on a cluster” is a hybrid's on the slab, corrected to the named method on a cluster that is cut from it, and so isn't independent of that hybrid's."], "members": [{"member": "Si(100)-(2×1), with one H on each dimer atom; site 1; (*Si)₂(*SiH)SiH; bond to H", "note": "Its own record lists a doubt.", "r²SCAN+rVV10": 1.11, "CCSD(T) on a cluster": 1.36, "HSE06-D3(BJ)": 1.14, "rev-vdW-DF2": 1.06, "RPBE": 1.44, "ωB97M-V": 1.27}, {"member": "Si(111), with one H on each top Si atom; site 1; (*Si)₃SiH; bond to H", "r²SCAN+rVV10": 1.19, "CCSD(T) on a cluster": 1.48, "HSE06-D3(BJ)": 1.24, "rev-vdW-DF2": 1.14, "RPBE": 1.46, "ωB97M-V": 1.4}], "agreement": {"margin": 0.03, "all methods but CCSD(T) on a cluster and RPBE": {"on_each_member's_sign": {"agree": 2, "disagree": 0}, "on_each_pair's_order": {"agree": 1, "disagree": 0}}, "all methods": {"on_each_member's_sign": {"agree": 2, "disagree": 0}, "on_each_pair's_order": {"agree": 0, "disagree": 0, "too_close_to_tell": 1}}, "HSE06-D3(BJ) against r²SCAN+rVV10": {"on_each_member's_sign": {"agree": 2, "disagree": 0}, "on_each_pair's_order": {"agree": 1, "disagree": 0}, "mean_difference": 0.04, "mean_absolute_difference_as_percent_of_the_mean_size": 3.5, "mean_absolute_difference_in_changes_between_members_as_percent_of_their_mean_size": 25.0}, "rev-vdW-DF2 against r²SCAN+rVV10": {"on_each_member's_sign": {"agree": 2, "disagree": 0}, "on_each_pair's_order": {"agree": 1, "disagree": 0}, "mean_difference": -0.05, "mean_absolute_difference_as_percent_of_the_mean_size": 4.3, "mean_absolute_difference_in_changes_between_members_as_percent_of_their_mean_size": 0.0}, "ωB97M-V against r²SCAN+rVV10": {"on_each_member's_sign": {"agree": 2, "disagree": 0}, "on_each_pair's_order": {"agree": 1, "disagree": 0}, "mean_difference": 0.185, "mean_absolute_difference_as_percent_of_the_mean_size": 16.1, "mean_absolute_difference_in_changes_between_members_as_percent_of_their_mean_size": 62.5}, "CCSD(T) on a cluster against r²SCAN+rVV10": {"on_each_member's_sign": {"agree": 2, "disagree": 0}, "on_each_pair's_order": {"agree": 1, "disagree": 0}, "mean_difference": 0.27, "mean_absolute_difference_as_percent_of_the_mean_size": 23.5, "mean_absolute_difference_in_changes_between_members_as_percent_of_their_mean_size": 50.0}, "RPBE against r²SCAN+rVV10": {"on_each_member's_sign": {"agree": 2, "disagree": 0}, "on_each_pair's_order": {"agree": 0, "disagree": 0, "too_close_to_tell": 1}, "mean_difference": 0.3, "mean_absolute_difference_as_percent_of_the_mean_size": 26.1, "mean_absolute_difference_in_changes_between_members_as_percent_of_their_mean_size": 75.0}}}, {"quantity": "the saddle's energy from the gas, in eV", "methods_and_checks": ["Plane-wave PAW DFT on slabs in the DFT code, with no zero-point terms. A learned potential proposed the structures, r²SCAN+rVV10 converged them, and any other method is a single point on those. Where 17 saddles from the same search were set against experiments, mostly for small molecules on silicon and metals, r²SCAN+rVV10's energy from the gas was off by 0.38 eV on average (70% of their mean size), and too low in 16. Against seven measured activation energies of eliminations from silanes, halodisilanes and germanes in the gas, r²SCAN+rVV10 with zero-point terms was off by 0.18 eV on average (8%), and missed our mark on the changes between like reactions (0.28 eV off, or about 100% of their mean size). On those molecules ωB97M-V (7%) and CCSD(T) (5%) met our marks. The highest step of one atom's removal didn't predict the measured activation energies of eight whole etches of Si and SiO₂, and missed our mark. Three of those, all by halogens or their atoms, had a stage for which no path to a stable product was found, and the other five were off by 0.8 eV on average (about 80%). RPBE has no dispersion term, so can put a state that dispersion binds, as it does a large adsorbed molecule, far too high. The methods' agreement is therefore also counted without it. A value “on a cluster” is a hybrid's on the slab, corrected to the named method on a cluster that is cut from it, and so isn't independent of that hybrid's."], "members": [{"member": "Si(100)-(2×1), with one H on each dimer atom; site 1; (*Si)₂(*SiH)SiH; bond to H", "note": "Its own record lists a doubt.", "r²SCAN+rVV10": 0.94, "CCSD(T) on a cluster": 1.17, "HSE06-D3(BJ)": 0.89, "rev-vdW-DF2": 0.88, "RPBE": 1.44, "ωB97M-V": 1.09}, {"member": "Si(111), with one H on each top Si atom; site 1; (*Si)₃SiH; bond to H", "r²SCAN+rVV10": 1.06, "CCSD(T) on a cluster": 1.35, "HSE06-D3(BJ)": 1.04, "rev-vdW-DF2": 0.99, "RPBE": 1.46, "ωB97M-V": 1.28}], "agreement": {"margin": 0.03, "all methods but CCSD(T) on a cluster and RPBE": {"on_each_member's_sign": {"agree": 2, "disagree": 0}, "on_each_pair's_order": {"agree": 1, "disagree": 0}}, "all methods": {"on_each_member's_sign": {"agree": 2, "disagree": 0}, "on_each_pair's_order": {"agree": 0, "disagree": 0, "too_close_to_tell": 1}}, "HSE06-D3(BJ) against r²SCAN+rVV10": {"on_each_member's_sign": {"agree": 2, "disagree": 0}, "on_each_pair's_order": {"agree": 1, "disagree": 0}, "mean_difference": -0.035, "mean_absolute_difference_as_percent_of_the_mean_size": 3.5, "mean_absolute_difference_in_changes_between_members_as_percent_of_their_mean_size": 25.0}, "rev-vdW-DF2 against r²SCAN+rVV10": {"on_each_member's_sign": {"agree": 2, "disagree": 0}, "on_each_pair's_order": {"agree": 1, "disagree": 0}, "mean_difference": -0.065, "mean_absolute_difference_as_percent_of_the_mean_size": 6.5, "mean_absolute_difference_in_changes_between_members_as_percent_of_their_mean_size": 8.3}, "ωB97M-V against r²SCAN+rVV10": {"on_each_member's_sign": {"agree": 2, "disagree": 0}, "on_each_pair's_order": {"agree": 1, "disagree": 0}, "mean_difference": 0.185, "mean_absolute_difference_as_percent_of_the_mean_size": 18.5, "mean_absolute_difference_in_changes_between_members_as_percent_of_their_mean_size": 58.3}, "CCSD(T) on a cluster against r²SCAN+rVV10": {"on_each_member's_sign": {"agree": 2, "disagree": 0}, "on_each_pair's_order": {"agree": 1, "disagree": 0}, "mean_difference": 0.26, "mean_absolute_difference_as_percent_of_the_mean_size": 26.0, "mean_absolute_difference_in_changes_between_members_as_percent_of_their_mean_size": 50.0}, "RPBE against r²SCAN+rVV10": {"on_each_member's_sign": {"agree": 2, "disagree": 0}, "on_each_pair's_order": {"agree": 0, "disagree": 0, "too_close_to_tell": 1}, "mean_difference": 0.45, "mean_absolute_difference_as_percent_of_the_mean_size": 45.0, "mean_absolute_difference_in_changes_between_members_as_percent_of_their_mean_size": 83.3}}}, {"quantity": "the adsorption energy, in eV", "methods_and_checks": ["Plane-wave PAW DFT on slabs in the DFT code, with no zero-point terms. A learned potential proposed the structures, r²SCAN+rVV10 converged them, and any other method is a single point on those. Where 17 saddles from the same search were set against experiments, mostly for small molecules on silicon and metals, r²SCAN+rVV10's energy from the gas was off by 0.38 eV on average (70% of their mean size), and too low in 16. Against seven measured activation energies of eliminations from silanes, halodisilanes and germanes in the gas, r²SCAN+rVV10 with zero-point terms was off by 0.18 eV on average (8%), and missed our mark on the changes between like reactions (0.28 eV off, or about 100% of their mean size). On those molecules ωB97M-V (7%) and CCSD(T) (5%) met our marks. The highest step of one atom's removal didn't predict the measured activation energies of eight whole etches of Si and SiO₂, and missed our mark. Three of those, all by halogens or their atoms, had a stage for which no path to a stable product was found, and the other five were off by 0.8 eV on average (about 80%). RPBE has no dispersion term, so can put a state that dispersion binds, as it does a large adsorbed molecule, far too high. The methods' agreement is therefore also counted without it. A value “on a cluster” is a hybrid's on the slab, corrected to the named method on a cluster that is cut from it, and so isn't independent of that hybrid's."], "members": [{"member": "Si(100)-(2×1), with one H on each dimer atom; site 1; (*Si)₂(*SiH)SiH; bond to H", "note": "Its own record lists a doubt.", "r²SCAN+rVV10": -0.17, "CCSD(T) on a cluster": -0.19, "HSE06-D3(BJ)": -0.26, "rev-vdW-DF2": -0.17, "RPBE": 0.14, "ωB97M-V": -0.18}, {"member": "Si(111), with one H on each top Si atom; site 1; (*Si)₃SiH; bond to H", "r²SCAN+rVV10": -0.12, "CCSD(T) on a cluster": -0.13, "HSE06-D3(BJ)": -0.2, "rev-vdW-DF2": -0.14, "RPBE": 0.05, "ωB97M-V": -0.12}], "agreement": {"margin": 0.03, "all methods but CCSD(T) on a cluster and RPBE": {"on_each_member's_sign": {"agree": 2, "disagree": 0}, "on_each_pair's_order": {"agree": 0, "disagree": 0, "too_close_to_tell": 1}}, "all methods": {"on_each_member's_sign": {"agree": 0, "disagree": 2}, "on_each_pair's_order": {"agree": 0, "disagree": 1}}, "HSE06-D3(BJ) against r²SCAN+rVV10": {"on_each_member's_sign": {"agree": 2, "disagree": 0}, "on_each_pair's_order": {"agree": 1, "disagree": 0}, "mean_difference": -0.085, "mean_absolute_difference_as_percent_of_the_mean_size": 58.6, "mean_absolute_difference_in_changes_between_members_as_percent_of_their_mean_size": 20.0}, "rev-vdW-DF2 against r²SCAN+rVV10": {"on_each_member's_sign": {"agree": 2, "disagree": 0}, "on_each_pair's_order": {"agree": 0, "disagree": 0, "too_close_to_tell": 1}, "mean_difference": -0.01, "mean_absolute_difference_as_percent_of_the_mean_size": 6.9, "mean_absolute_difference_in_changes_between_members_as_percent_of_their_mean_size": 40.0}, "ωB97M-V against r²SCAN+rVV10": {"on_each_member's_sign": {"agree": 2, "disagree": 0}, "on_each_pair's_order": {"agree": 1, "disagree": 0}, "mean_difference": -0.005, "mean_absolute_difference_as_percent_of_the_mean_size": 3.4, "mean_absolute_difference_in_changes_between_members_as_percent_of_their_mean_size": 20.0}, "CCSD(T) on a cluster against r²SCAN+rVV10": {"on_each_member's_sign": {"agree": 2, "disagree": 0}, "on_each_pair's_order": {"agree": 1, "disagree": 0}, "mean_difference": -0.015, "mean_absolute_difference_as_percent_of_the_mean_size": 10.3, "mean_absolute_difference_in_changes_between_members_as_percent_of_their_mean_size": 20.0}, "RPBE against r²SCAN+rVV10": {"on_each_member's_sign": {"agree": 0, "disagree": 2}, "on_each_pair's_order": {"agree": 0, "disagree": 1}, "mean_difference": 0.24, "mean_absolute_difference_as_percent_of_the_mean_size": 165.5, "mean_absolute_difference_in_changes_between_members_as_percent_of_their_mean_size": 280.0}}}, {"quantity": "the reaction energy, in eV", "methods_and_checks": ["Plane-wave PAW DFT on slabs in the DFT code, with no zero-point terms. A learned potential proposed the structures, r²SCAN+rVV10 converged them, and any other method is a single point on those. Where 17 saddles from the same search were set against experiments, mostly for small molecules on silicon and metals, r²SCAN+rVV10's energy from the gas was off by 0.38 eV on average (70% of their mean size), and too low in 16. Against seven measured activation energies of eliminations from silanes, halodisilanes and germanes in the gas, r²SCAN+rVV10 with zero-point terms was off by 0.18 eV on average (8%), and missed our mark on the changes between like reactions (0.28 eV off, or about 100% of their mean size). On those molecules ωB97M-V (7%) and CCSD(T) (5%) met our marks. The highest step of one atom's removal didn't predict the measured activation energies of eight whole etches of Si and SiO₂, and missed our mark. Three of those, all by halogens or their atoms, had a stage for which no path to a stable product was found, and the other five were off by 0.8 eV on average (about 80%). RPBE has no dispersion term, so can put a state that dispersion binds, as it does a large adsorbed molecule, far too high. The methods' agreement is therefore also counted without it. A value “on a cluster” is a hybrid's on the slab, corrected to the named method on a cluster that is cut from it, and so isn't independent of that hybrid's."], "members": [{"member": "Si(100)-(2×1), with one H on each dimer atom; site 1; (*Si)₂(*SiH)SiH; bond to H", "note": "Its own record lists a doubt.", "r²SCAN+rVV10": -0.92, "CCSD(T) on a cluster": -0.87, "HSE06-D3(BJ)": -0.94, "rev-vdW-DF2": -0.92, "RPBE": -0.7, "ωB97M-V": -0.88}, {"member": "Si(111), with one H on each top Si atom; site 1; (*Si)₃SiH; bond to H", "r²SCAN+rVV10": -0.96, "CCSD(T) on a cluster": -0.92, "HSE06-D3(BJ)": -0.98, "rev-vdW-DF2": -0.96, "RPBE": -0.69, "ωB97M-V": -0.93}], "agreement": {"margin": 0.03, "all methods but CCSD(T) on a cluster and RPBE": {"on_each_member's_sign": {"agree": 2, "disagree": 0}, "on_each_pair's_order": {"agree": 1, "disagree": 0}}, "all methods": {"on_each_member's_sign": {"agree": 2, "disagree": 0}, "on_each_pair's_order": {"agree": 0, "disagree": 0, "too_close_to_tell": 1}}, "HSE06-D3(BJ) against r²SCAN+rVV10": {"on_each_member's_sign": {"agree": 2, "disagree": 0}, "on_each_pair's_order": {"agree": 1, "disagree": 0}, "mean_difference": -0.02, "mean_absolute_difference_as_percent_of_the_mean_size": 2.1, "mean_absolute_difference_in_changes_between_members_as_percent_of_their_mean_size": 0.0}, "rev-vdW-DF2 against r²SCAN+rVV10": {"on_each_member's_sign": {"agree": 2, "disagree": 0}, "on_each_pair's_order": {"agree": 1, "disagree": 0}, "mean_difference": 0.0, "mean_absolute_difference_as_percent_of_the_mean_size": 0.0, "mean_absolute_difference_in_changes_between_members_as_percent_of_their_mean_size": 0.0}, "ωB97M-V against r²SCAN+rVV10": {"on_each_member's_sign": {"agree": 2, "disagree": 0}, "on_each_pair's_order": {"agree": 1, "disagree": 0}, "mean_difference": 0.035, "mean_absolute_difference_as_percent_of_the_mean_size": 3.7, "mean_absolute_difference_in_changes_between_members_as_percent_of_their_mean_size": 25.0}, "CCSD(T) on a cluster against r²SCAN+rVV10": {"on_each_member's_sign": {"agree": 2, "disagree": 0}, "on_each_pair's_order": {"agree": 1, "disagree": 0}, "mean_difference": 0.045, "mean_absolute_difference_as_percent_of_the_mean_size": 4.8, "mean_absolute_difference_in_changes_between_members_as_percent_of_their_mean_size": 25.0}, "RPBE against r²SCAN+rVV10": {"on_each_member's_sign": {"agree": 2, "disagree": 0}, "on_each_pair's_order": {"agree": 0, "disagree": 0, "too_close_to_tell": 1}, "mean_difference": 0.245, "mean_absolute_difference_as_percent_of_the_mean_size": 26.1, "mean_absolute_difference_in_changes_between_members_as_percent_of_their_mean_size": 125.0}}}]}